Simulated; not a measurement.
{"formula": "Bi2AsS2", "space_group": "C2/m", "property": "vacancy", "of": {"defect": "Bi vacancy", "site": ["Bi", "4i", 0.2736, 0, 0.8331], "ends_as": "another defect, in which one As atom has moved into the empty site", "charge": 0}, "method": {"name": "r²SCAN+rVV10 supercell, relaxed in a fixed cell", "program": "dft", "known_error": "In 25 pure metals the vacancy's energy was 0.3 eV from the measured one on average and up to 1.1 eV off, and five vacancies other than O's in compounds with a gap were 0.2 to 1.1 eV too low; no alloy or metallic compound was checked, and of magnetic compounds only two oxides, whose O vacancies were 0.3 and 0.9 eV too high."}, "notes": ["It is in a supercell of 60 atoms that repeats every 10.8 Å.", "In the compound the chemical potential of Bi is at most its element's, and wherever it is lower, the vacancy costs less by as much.", "Only the neutral defect was calculated, though in a crystal with a gap a charged one may cost less.", "An element's sites are numbered in the order in which the structure lists them.", "The values leave out spin–orbit coupling.", "The remaining notes are on the crystal's structure and ground state.", "Without spin–orbit coupling, the gap in r²SCAN+rVV10 of a compound of Pb, Bi or Po can be far wider than the real one, as it is in PbTe and Bi₂Te₃.", "With spin–orbit coupling a gap in r²SCAN+rVV10 is usually too narrow, so it needn't be nearer the real one than the gap without."], "structure": {"cell": {"a": 10.841, "b": 4.057, "c": 12.699, "beta": 112.94}, "sites": [["Bi", "4i", 0.087, 0, 0.3975], ["Bi", "4i", 0.2736, 0, 0.8331], ["As", "4i", 0.1152, 0, 0.0088], ["S", "4i", 0.3317, 0, 0.4211], ["S", "4i", 0.4737, 0, 0.7634]], "relaxed_in": "r²SCAN+rVV10", "starting_structure": "a calculated one, made by putting other elements into a structure from the Materials Project or the Crystallography Open Database and relaxing it with the learned potential PET-OMat"}, "values": {"formation_energy_with_its_atom_put_in_its_element_eV": 1.8, "the_same_with_no_atom_moved_eV": 2.95, "element_as": "rhombohedral Bi (space group R-3m)", "change_of_net_moment_muB": null}, "ground_state": {"method": "r²SCAN+rVV10", "program": "dft", "energy_above_hull_meV_per_atom": 15, "magnetic_order": "none"}, "notes_on_the_results": {"notes": ["Of the sites that DFT relaxed, the cheapest is Bi2. In the unrelaxed cell, electrons or holes crowd the bands, for which our own rough estimate has taken 0.18 eV off. Without such corrections, relaxing gains 1.33 eV.", "Relaxing moves the nearest atoms: 1 S by 0.06 Å inwards; 2 As by 0.21 Å inwards on average. One As atom has left its own site and ends in the empty one. The distances that shorten by 0.4 Å or more, to under 3.6 Å, are 1 As–S from 5.85 to 2.26 Å, 1 As–Bi from 4.05 to 2.81 Å, 2 As–As from 3.63 to 2.52 Å and 1 Bi–Bi from 4.06 to 3.50 Å. Further out, 1 Bi and 1 As move by 1.2 to 3.6 Å.", "It has no moment in this cell, where both spins share an odd number of electrons equally, though a lone vacancy would have at least one unpaired. The crystal's gap in r²SCAN+rVV10 is 0.45 eV, and the vacancy leaves 1.0 electrons in it, about 0.2 eV above the valence band, and 1.0 empty states in it, about 0.2 eV above the valence band.", "A learned potential (PET-OMat) gave DFT its first guesses. It also pushed the atoms around this vacancy to look for other minima, and the lowest that it reached in that way led DFT to a higher form. 13 further starting structures for DFT had a new bond between two of the vacancy's anions, or one anion moved into the empty site. One of the second kind gave the lowest form. Also relaxed: Bi2 from a starting structure with an anion in the empty site, 0.11 eV higher (its largest move is S's 2.16 Å, its shortest new contact is As–S at 2.31 Å and its highest filled level lies about 0.5 eV above the valence band); Bi2 from a pushed guess, 0.19 eV higher (its largest move is As's 2.02 Å and its shortest new contact is As–S at 2.26 Å); Bi2 from a starting structure with an anion in the empty site, 0.27 eV higher (its largest move is As's 1.98 Å, its shortest new contact is As–S at 2.26 Å and its highest filled level lies about 0.5 eV above the valence band); Bi1 from its first guess, 0.46 eV higher; Bi1 from a pushed guess, 0.62 eV higher; Bi2 from its first guess, 0.73 eV higher; Bi1 from a starting structure with bonded anions, 0.84 eV higher; Bi1 from a starting structure with an anion in the empty site, 1.25 eV higher; Bi1 from a starting structure with an anion in the empty site, 1.28 eV higher; Bi1 from a starting structure with an anion in the empty site, 1.40 eV higher; Bi1 from a starting structure with bonded anions, 1.42 eV higher; Bi1 from a starting structure with bonded anions, 1.78 eV higher."]}, "run_times": {"this_property": ["The learned potential PET-OMat, relaxations of a supercell with a vacancy (59 atoms, 2 defect positions): 43 s on 16 vCPUs (AMD EPYC).", "r²SCAN+rVV10 relaxation in a fixed cell, 27 runs (6 k-points): from 30 s (59 atoms, 8 steps) to 1.9 min (59 atoms, spin-polarised, 7 steps) on 16 vCPUs (AMD EPYC), summing to 27 min.", "r²SCAN+rVV10 single point, 42 runs: from 10 s (10 atoms, 216 k-points) to 2.8 min (59 atoms, 6 k-points, spin-polarised) on 16 vCPUs (AMD EPYC), summing to 31 min.", "r²SCAN+rVV10 single point (10 atoms, 36 k-points): 8 s on 4 vCPUs (AMD EPYC).", "Together these used 16 vCPU-hours.", "Its runs, timed or not, include those on the perfect crystal, but not any shared ones behind its element's energy."]}}